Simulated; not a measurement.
{"formula": "AsTeBr", "space_group": "P3m1", "property": "spin–orbit splittings at the band edges", "method": {"name": "r²SCAN with spin–orbit coupling", "program": "dft", "known_error": "In our tests on 11 semiconductors with no atom heavier than tellurium, r²SCAN's split-off energies were typically 5% under the measured ones (in Carrier and Wei, arXiv:cond-mat/0403409), while its gaps are usually too narrow, and its spin splittings have had only one test against measurement (Sakano et al., arXiv:1205.3005)."}, "notes": ["The bands, and so the gap, were made self-consistent with spin–orbit coupling, with no atom moved.", "Coordinates of k are in the reciprocal axes of the conventional cell.", "The remaining notes are on the crystal's structure and ground state.", "The gap in r²SCAN+rVV10 is typically 20 to 30% too narrow, by our tests.", "With spin–orbit coupling a gap in r²SCAN+rVV10 is usually too narrow, so it needn't be nearer the real one than the gap without."], "structure": {"cell": {"a": 3.939, "c": 6.406}, "sites": [["As", "1a", 0, 0, 0], ["Te", "1b", "1/3", "2/3", 0.2464], ["Br", "1c", "2/3", "1/3", 0.7203]], "relaxed_in": "r²SCAN+rVV10", "starting_structure": "a calculated one from the Open Quantum Materials Database"}, "values": {"r²SCAN_gap_without_the_coupling_eV": 1.14, "r²SCAN_gap_with_the_coupling_eV": 0.93, "valence_top_at": "near k = (0.03, 0.03, 0.5)", "conduction_bottom_at": "near k = (0.01, 0, 0.5)", "valence_spin_splitting_meV": 200, "conduction_spin_splitting_meV": 52, "conduction_spin_splitting_coefficient_α_eV_Å": 1.1}, "ground_state": {"method": "r²SCAN+rVV10", "program": "dft", "energy_above_hull_meV_per_atom": 0, "magnetic_order": "none"}, "notes_on_the_results": {"notes": ["Without the coupling, neither edge is a threefold level that lies clear of the other bands, so no split-off energy is given.", "Spins at the valence edge: the band's two branches lie 203 meV apart. The edge lies 0.105 Å⁻¹ from A, where time reversal makes them meet, and 129 meV higher than the band there. The mean of the two branches is higher at the edge too, and without the coupling the edge already lies 0.11 Å⁻¹ from A. So it has been moved by something besides the splitting, and no linear coefficient describes it. Close to A the band's branches part by 2αk, with α of 1.69 eV Å across [0 0 1] and next to nothing along it, which doesn't count as the edge's.", "Spins at the conduction edge: the band's two branches lie 52 meV apart. The edge lies 0.026 Å⁻¹ from A, where time reversal makes them meet, and 13 meV lower than the band there. Near A they part by 2αk, with a linear coefficient α of 1.05 eV Å across [0 0 1] and next to nothing along it. The spins circle round the point at right angles to k, in Rashba's pattern. Their component along any one axis makes up at most 50% of their squared length, with each direction of k weighted by its splitting squared. Rashba's pattern makes up 100% of the spins' squared length, with the same weights."]}, "run_times": {"this_property": ["r²SCAN single point, 2 runs (3 atoms): 5 s (144 k-points) and 6 s (450 k-points) on 4 vCPUs.", "r²SCAN single point with band energies, 4 runs (3 atoms, 144 k-points): from 4 s (bands at 12 k-points) to 13 s (bands at 99 k-points) on 4 vCPUs (Intel Xeon), summing to 29 s.", "r²SCAN+SOC single point with band energies (3 atoms, 144 k-points, with a search for the band edges over many further k-points): 15 s on 4 vCPUs (AMD EPYC).", "Together these used 3.7 vCPU-minutes."]}}